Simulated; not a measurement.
{"formula": "Li6FeBr6Cl2", "space_group": "I4/mmm", "property": "magnetic ground state among collinear orders", "method": {"name": "r²SCAN+U (U = 2.5 eV on Fe)", "program": "dft", "known_error": "On oxides and halides with a U in our tests, it told rightly whether a magnet has a net moment or is an antiferromagnet in 158 of 184, missed measured ordered moments by 0.3 μB on average, and gave an order to 10 of 11 that really have none. Its competing phases and elements may have used any of our builds. Put on one zero, their energies agreed within 0.13 meV per atom in nine of ten, but about one magnetic run in fifty ended in another state."}, "notes": ["The moments are spins alone, and a site's is that within a sphere whose radius is about 0.4 of its atom's shortest bond.", "A label such as Br2 counts that element's sites, in the structure's order.", "In our tests on five chlorides and bromides, the gap in r²SCAN with a U was up to 1.5 eV too narrow.", "With a U, an order of the d orbitals can distort a crystal far more than it really does."], "caution": "Some of these results are doubtful; see the notes after them.", "structure": {"cell": {"a": 7.61, "c": 10.809}, "sites": [["Li", "4c", 0, 0.5, 0], ["Li", "8f", 0.25, 0.25, 0.25], ["Fe", "2a", 0, 0, 0], ["Br", "4e", 0, 0, 0.2456], ["Br", "8h", 0.2445, 0.2445, 0], ["Cl", "4d", 0, 0.5, 0.25]], "relaxed_in": "r²SCAN+U (U = 2.5 eV on Fe)", "starting_structure": "a calculated one, made by putting other elements into a structure from the Materials Project or the Crystallography Open Database and relaxing it with the learned potential PET-OMat"}, "values": {"magnetic_order": "antiferromagnetic", "kind_of_order_is_decided_in_this_method": true, "net_moment_μB_per_formula_unit": 0.0, "site_moments_μB": {"Fe": [3.64, -3.64], "Br2": [0.03, -0.03]}, "list_of_orders": [{"order": "the ground state's order (spins opposed in all of the Fe–Fe pairs at 7.61 Å and half at 7.63 Å)", "energy_meV_per_magnetic_atom": -2.1}, {"order": "spins opposed in none of the Fe–Fe pairs at 7.61 Å and all at 7.63 Å", "energy_meV_per_magnetic_atom": -1.8}, {"order": "spins opposed in half of the Fe–Fe pairs at 7.61 Å and half at 7.63 Å", "energy_meV_per_magnetic_atom": -1.5}, {"order": "parallel spins", "energy_meV_per_magnetic_atom": 0}]}, "ground_state": {"method": "r²SCAN+U", "program": "dft", "energy_above_hull_meV_per_atom": 15}, "notes_on_the_results": {"notes": ["By their coarse meshes of k-points, the list's energies can be several meV off.", "The crystal's structure is within 0.1 Å of space group Fm-3m.", "The crystal's relaxation began in space group Fm-3m with 15 atoms in the primitive cell, and didn't keep that symmetry.", "Spins are opposed in 2/3 of the Fe–Fe pairs at 7.62 Å and in none at 10.76 Å. The spins form alternating (110) layers, 5.4 Å apart. In the usual cubic axes of the undistorted crystal, they are (100) layers. With its spins parallel, the net moment is 4.00 μB per formula unit, which counts the spin outside the spheres too.", "This is the lowest state found from five collinear starts. The list's distances and energies, per Fe, are from rougher runs with fewer k-points, on the structure relaxed from parallel spins. With the full k-points, and relaxed only where that promised a gain, this state lies 2.1 meV per Fe below parallel spins. Relaxing this order promised next to no gain, so its structure is the one to which the parallel start relaxed. The list leaves out the state without moments, which lies at +2068.", "The electrons with a U may settle in several states, and this is the lowest that a search found in this cell. The orbitals with a U have less symmetry than the starting structure, and the atoms were free to follow. A run that starts from free atoms' orbitals, with high parallel spins, ends instead in a metal. That lies 77 meV per atom above the lowest state that a search of the orbitals finds, with both on a starting guess that a learned potential had relaxed and DFT hadn't."]}}